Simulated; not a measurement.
{"material": "amorphous Hf₀.₈Nb₀.₂O₂.₁ on 4H-SiC", "family": "amorphous insulators on GaN and silicon carbide", "design": {"channel": "4H-SiC", "host": "Hf", "guest": "Nb", "share": 0.2, "nitrogen": 0}, "what": "one periodic stack of amorphous Hf₀.₈Nb₀.₂O₂.₁ and 4H-SiC(0001), with two interfaces", "formula": "Hf24Nb6C120H24O75Si120", "method": "Quenched from the melt with the learned potential PET-MAD, and partly relaxed in r²SCAN with the channel's inner planes held. The barriers use this stack's line-up, HSE06 edges for the channel, and dielectric-dependent PBE0 edges for the vibrating glass. The channel is two mirrored halves, whose backs are capped with hydrogen and face each other across a gap.", "check_against_measurements": {"summary": "Barriers for holes were compared with 18 photoemission values from three groups, mostly of simple oxides on GaN. A change of insulator within one group's values was 0.63 eV off, against 1.03 eV for predicting no change, but among the metal oxides alone it was hardly better than predicting no change. Barriers for electrons failed the same check (1.6 eV off, no better than no change), and oxynitrides, the interface's own dipole and the other properties are unchecked.", "properties": {"barrier for holes": {"bar": "missed, with an error in a change of 0.63 eV, where 0.5 was allowed and predicting no change gives 1.03", "least_change_taken_as_resolved": "0.65 eV"}}, "failed": {"barrier for electrons": "an error in a change of 1.63 eV, against a bar of 0.50 and 1.60 for predicting no change"}}, "known_limit": "Against 12 measured cases on GaN and SiC, ten of this method's conduction edges were within about 0.8 eV, as often high as low. MgO's was about 3 eV too low, and that of an oxide of Al and Ti 1.5 eV too high. So a change in the barrier for electrons between insulators was no better than predicting none.", "caveats": ["By our own rule, a cell is partly crystallised if its cations' strongest Bragg peak is over half a perfect crystal's. Glassy ones have 0.15 to 0.4 of it, and some lie between.", "The hybrid's gaps of these glasses can miss those of real films by about 2 eV either way. Silica's is 9.9 eV against a measured 8.9 (Afanas'ev and Stesmans, 2000), and MgO's barriers on GaN are 2.3 eV for holes and 0.1 for electrons, against a measured 1.2 and 2.8 (Supardan and colleagues, 2019)."], "against_photoemission": "This very pair wasn't compared. In the check's HfO₂ on 4H-SiC, the insulator's conduction edge over the channel's valence edge is 0.23 eV above one group's measured value, and the barrier for holes is 0.57 eV above one group's measured value. This design may miss by another amount.", "quench_ps": 13.8, "partly_crystallised": false, "strongest_bragg_peak_of_the_cations": 0.348, "barriers_ev": {"electrons": 0.197, "holes": 2.213}, "r2scan_gap_at_one_k_point_ev": 1.983, "largest_force_left_ev_angstrom": 0.106, "structure_from_learned_potential": {"lattice_angstrom": [[9.228, 5.328, 0.0], [-9.228, 5.328, 0.0], [0.0, 0.0, 45.522]], "sites_fractional": [["Si", 0.0009, 0.5027, 0.6036], ["Si", 0.166, 0.8346, 0.6025], ["Si", 0.0035, 0.0008, 0.6021], ["Si", 0.1689, 0.3374, 0.6005], ["Si", 0.337, 0.6695, 0.6017], ["Si", 0.3342, 0.1701, 0.6022], ["Si", 0.5021, 0.5025, 0.6021], ["Si", 0.6711, 0.8359, 0.6015], ["Si", 0.4999, 0.0026, 0.6015], ["Si", 0.6633, 0.3335, 0.6039], ["Si", 0.8338, 0.6704, 0.6006], ["Si", 0.8369, 0.1684, 0.6021], ["C", 0.1688, 0.6682, 0.5891], ["C", 0.333, 0.0018, 0.5885], ["C", 0.167, 0.1687, 0.5883], ["C", 0.3365, 0.5034, 0.5879], ["C", 0.5029, 0.8359, 0.5882], ["C", 0.5007, 0.3362, 0.5881], ["C", 0.6657, 0.668, 0.5876], ["C", 0.8365, 0.0012, 0.5881], ["C", 0.6686, 0.1694, 0.5891], ["C", 0.8329, 0.5001, 0.5894], ["C", 0.0018, 0.8354, 0.5875], ["C", 0.0014, 0.337, 0.5884], ["Si", 0.1668, 0.6668, 0.5472], ["Si", 0.3331, 0.0003, 0.5469], ["Si", 0.1665, 0.1667, 0.5467], ["Si", 0.3342, 0.5007, 0.5465], ["Si", 0.5004, 0.8336, 0.5467], ["Si", 0.5003, 0.334, 0.5469], ["Si", 0.6661, 0.6667, 0.5465], ["Si", 0.8338, 1.0, 0.5467], ["Si", 0.6669, 0.1674, 0.5472], ["Si", 0.833, 0.4994, 0.5474], ["Si", 0.0005, 0.8339, 0.5465], ["Si", 1.0, 0.3342, 0.5469], ["C", 0.1667, 0.5, 0.533], ["C", 0.3333, 0.8333, 0.533], ["C", 0.1667, 1.0, 0.533], ["C", 0.3333, 0.3333, 0.533], ["C", 0.5, 0.6667, 0.533], ["C", 0.5, 0.1667, 0.533], ["C", 0.6667, 0.5, 0.533], ["C", 0.8333, 0.8333, 0.533], ["C", 0.6667, 1.0, 0.533], ["C", 0.8333, 0.3333, 0.533], ["C", 0.0, 0.6667, 0.533], ["C", 0.0, 0.1667, 0.533], ["Si", 0.1667, 0.5, 0.4914], ["Si", 0.3333, 0.8333, 0.4914], ["Si", 0.1667, 1.0, 0.4914], ["Si", 0.3333, 0.3333, 0.4914], ["Si", 0.5, 0.6667, 0.4914], ["Si", 0.5, 0.1667, 0.4914], ["Si", 0.6667, 0.5, 0.4914], ["Si", 0.8333, 0.8333, 0.4914], ["Si", 0.6667, 1.0, 0.4914], ["Si", 0.8333, 0.3333, 0.4914], ["Si", 0.0, 0.6667, 0.4914], ["Si", 0.0, 0.1667, 0.4914], ["C", 0.1667, 0.6667, 0.4775], ["C", 0.3333, 0.0, 0.4775], ["C", 0.1667, 0.1667, 0.4775], ["C", 0.3333, 0.5, 0.4775], ["C", 0.5, 0.8333, 0.4775], ["C", 0.5, 0.3333, 0.4775], ["C", 0.6667, 0.6667, 0.4775], ["C", 0.8333, 0.0, 0.4775], ["C", 0.6667, 0.1667, 0.4775], ["C", 0.8333, 0.5, 0.4775], ["C", 0.0, 0.8333, 0.4775], ["C", 0.0, 0.3333, 0.4775], ["Si", 0.1667, 0.6667, 0.4361], ["Si", 0.3333, 0.0, 0.4361], ["Si", 0.1667, 0.1667, 0.4361], ["Si", 0.3333, 0.5, 0.4361], ["Si", 0.5, 0.8333, 0.4361], ["Si", 0.5, 0.3333, 0.4361], ["Si", 0.6667, 0.6667, 0.4361], ["Si", 0.8333, 0.0, 0.4361], ["Si", 0.6667, 0.1667, 0.4361], ["Si", 0.8333, 0.5, 0.4361], ["Si", 0.0, 0.8333, 0.4361], ["Si", 0.0, 0.3333, 0.4361], ["C", 1.0, 0.5, 0.4224], ["C", 0.1667, 0.8333, 0.4224], ["C", 0.0, 0.0, 0.4224], ["C", 0.1667, 0.3333, 0.4224], ["C", 0.3333, 0.6667, 0.4224], ["C", 0.3333, 0.1667, 0.4224], ["C", 0.5, 0.5, 0.4224], ["C", 0.6667, 0.8333, 0.4224], ["C", 0.5, 1.0, 0.4224], ["C", 0.6667, 0.3333, 0.4224], ["C", 0.8333, 0.6667, 0.4224], ["C", 0.8333, 0.1667, 0.4224], ["Si", 1.0, 0.5, 0.3808], ["Si", 0.1667, 0.8333, 0.3808], ["Si", 0.0, 0.0, 0.3808], ["Si", 0.1667, 0.3333, 0.3808], ["Si", 0.3333, 0.6667, 0.3808], ["Si", 0.3333, 0.1667, 0.3808], ["Si", 0.5, 0.5, 0.3808], ["Si", 0.6667, 0.8333, 0.3808], ["Si", 0.5, 1.0, 0.3808], ["Si", 0.6667, 0.3333, 0.3808], ["Si", 0.8333, 0.6667, 0.3808], ["Si", 0.8333, 0.1667, 0.3808], ["C", 0.1667, 0.6667, 0.3669], ["C", 0.3333, 0.0, 0.3669], ["C", 0.1667, 0.1667, 0.3669], ["C", 0.3333, 0.5, 0.3669], ["C", 0.5, 0.8333, 0.3669], ["C", 0.5, 0.3333, 0.3669], ["C", 0.6667, 0.6667, 0.3669], ["C", 0.8333, 0.0, 0.3669], ["C", 0.6667, 0.1667, 0.3669], ["C", 0.8333, 0.5, 0.3669], ["C", 0.0, 0.8333, 0.3669], ["C", 0.0, 0.3333, 0.3669], ["H", 0.1667, 0.6667, 0.3434], ["H", 0.3333, 0.0, 0.3434], ["H", 0.1667, 0.1667, 0.3434], ["H", 0.3333, 0.5, 0.3434], ["H", 0.5, 0.8333, 0.3434], ["H", 0.5, 0.3333, 0.3434], ["H", 0.6667, 0.6667, 0.3434], ["H", 0.8333, 0.0, 0.3434], ["H", 0.6667, 0.1667, 0.3434], ["H", 0.8333, 0.5, 0.3434], ["H", 0.0, 0.8333, 0.3434], ["H", 0.0, 0.3333, 0.3434], ["Si", 0.0013, 0.5027, 0.9999], ["Si", 0.1668, 0.8338, 0.9975], ["Si", 0.9992, 0.0012, 0.0001], ["Si", 0.1699, 0.3373, 0.9988], ["Si", 0.3347, 0.6713, 0.0008], ["Si", 0.3314, 0.166, 0.0005], ["Si", 0.4973, 0.5025, 0.9993], ["Si", 0.666, 0.8369, 0.0002], ["Si", 0.4992, 0.0007, 0.0002], ["Si", 0.6668, 0.3358, 0.0007], ["Si", 0.8282, 0.6666, 0.9992], ["Si", 0.8346, 0.1701, 0.9994], ["C", 0.166, 0.6694, 0.0135], ["C", 0.3319, 0.9996, 0.0135], ["C", 0.1667, 0.1689, 0.0136], ["C", 0.3336, 0.5027, 0.0137], ["C", 0.501, 0.8372, 0.0146], ["C", 0.499, 0.3352, 0.0132], ["C", 0.6639, 0.668, 0.0135], ["C", 0.834, 0.0035, 0.0136], ["C", 0.6667, 0.1685, 0.0136], ["C", 0.8329, 0.502, 0.0136], ["C", 0.9989, 0.8323, 0.0124], ["C", 0.0016, 0.3351, 0.0131], ["Si", 0.1664, 0.6675, 0.055], ["Si", 0.3327, 0.9993, 0.0551], ["Si", 0.1666, 0.1672, 0.0551], ["Si", 0.3334, 0.5003, 0.0552], ["Si", 0.5002, 0.8341, 0.0555], ["Si", 0.4998, 0.3337, 0.0552], ["Si", 0.666, 0.6668, 0.0551], ["Si", 0.8335, 0.0008, 0.0552], ["Si", 0.6667, 0.1668, 0.0553], ["Si", 0.8334, 0.5006, 0.0552], ["Si", 1.0, 0.8328, 0.0546], ["Si", 0.0005, 0.3335, 0.0549], ["C", 0.1667, 0.5, 0.069], ["C", 0.3333, 0.8333, 0.069], ["C", 0.1667, 1.0, 0.069], ["C", 0.3333, 0.3333, 0.069], ["C", 0.5, 0.6667, 0.069], ["C", 0.5, 0.1667, 0.069], ["C", 0.6667, 0.5, 0.069], ["C", 0.8333, 0.8333, 0.069], ["C", 0.6667, 1.0, 0.069], ["C", 0.8333, 0.3333, 0.069], ["C", 0.0, 0.6667, 0.069], ["C", 0.0, 0.1667, 0.069], ["Si", 0.1667, 0.5, 0.1106], ["Si", 0.3333, 0.8333, 0.1106], ["Si", 0.1667, 1.0, 0.1106], ["Si", 0.3333, 0.3333, 0.1106], ["Si", 0.5, 0.6667, 0.1106], ["Si", 0.5, 0.1667, 0.1106], ["Si", 0.6667, 0.5, 0.1106], ["Si", 0.8333, 0.8333, 0.1106], ["Si", 0.6667, 1.0, 0.1106], ["Si", 0.8333, 0.3333, 0.1106], ["Si", 0.0, 0.6667, 0.1106], ["Si", 0.0, 0.1667, 0.1106], ["C", 0.1667, 0.6667, 0.1245], ["C", 0.3333, 0.0, 0.1245], ["C", 0.1667, 0.1667, 0.1245], ["C", 0.3333, 0.5, 0.1245], ["C", 0.5, 0.8333, 0.1245], ["C", 0.5, 0.3333, 0.1245], ["C", 0.6667, 0.6667, 0.1245], ["C", 0.8333, 0.0, 0.1245], ["C", 0.6667, 0.1667, 0.1245], ["C", 0.8333, 0.5, 0.1245], ["C", 0.0, 0.8333, 0.1245], ["C", 0.0, 0.3333, 0.1245], ["Si", 0.1667, 0.6667, 0.1659], ["Si", 0.3333, 0.0, 0.1659], ["Si", 0.1667, 0.1667, 0.1659], ["Si", 0.3333, 0.5, 0.1659], ["Si", 0.5, 0.8333, 0.1659], ["Si", 0.5, 0.3333, 0.1659], ["Si", 0.6667, 0.6667, 0.1659], ["Si", 0.8333, 0.0, 0.1659], ["Si", 0.6667, 0.1667, 0.1659], ["Si", 0.8333, 0.5, 0.1659], ["Si", 0.0, 0.8333, 0.1659], ["Si", 0.0, 0.3333, 0.1659], ["C", 1.0, 0.5, 0.1796], ["C", 0.1667, 0.8333, 0.1796], ["C", 0.0, 0.0, 0.1796], ["C", 0.1667, 0.3333, 0.1796], ["C", 0.3333, 0.6667, 0.1796], ["C", 0.3333, 0.1667, 0.1796], ["C", 0.5, 0.5, 0.1796], ["C", 0.6667, 0.8333, 0.1796], ["C", 0.5, 1.0, 0.1796], ["C", 0.6667, 0.3333, 0.1796], ["C", 0.8333, 0.6667, 0.1796], ["C", 0.8333, 0.1667, 0.1796], ["Si", 1.0, 0.5, 0.2212], ["Si", 0.1667, 0.8333, 0.2212], ["Si", 0.0, 0.0, 0.2212], ["Si", 0.1667, 0.3333, 0.2212], ["Si", 0.3333, 0.6667, 0.2212], ["Si", 0.3333, 0.1667, 0.2212], ["Si", 0.5, 0.5, 0.2212], ["Si", 0.6667, 0.8333, 0.2212], ["Si", 0.5, 1.0, 0.2212], ["Si", 0.6667, 0.3333, 0.2212], ["Si", 0.8333, 0.6667, 0.2212], ["Si", 0.8333, 0.1667, 0.2212], ["C", 0.1667, 0.6667, 0.2351], ["C", 0.3333, 0.0, 0.2351], ["C", 0.1667, 0.1667, 0.2351], ["C", 0.3333, 0.5, 0.2351], ["C", 0.5, 0.8333, 0.2351], ["C", 0.5, 0.3333, 0.2351], ["C", 0.6667, 0.6667, 0.2351], ["C", 0.8333, 0.0, 0.2351], ["C", 0.6667, 0.1667, 0.2351], ["C", 0.8333, 0.5, 0.2351], ["C", 0.0, 0.8333, 0.2351], ["C", 0.0, 0.3333, 0.2351], ["H", 0.1667, 0.6667, 0.2586], ["H", 0.3333, 0.0, 0.2586], ["H", 0.1667, 0.1667, 0.2586], ["H", 0.3333, 0.5, 0.2586], ["H", 0.5, 0.8333, 0.2586], ["H", 0.5, 0.3333, 0.2586], ["H", 0.6667, 0.6667, 0.2586], ["H", 0.8333, 0.0, 0.2586], ["H", 0.6667, 0.1667, 0.2586], ["H", 0.8333, 0.5, 0.2586], ["H", 0.0, 0.8333, 0.2586], ["H", 0.0, 0.3333, 0.2586], ["O", 0.6047, 0.6212, 0.9068], ["O", 0.4804, 0.1706, 0.803], ["O", 0.8527, 0.1637, 0.6373], ["O", 0.3302, 0.1574, 0.9641], ["O", 0.0163, 0.1888, 0.6973], ["O", 0.618, 0.7319, 0.7495], ["O", 0.5086, 0.8726, 0.9116], ["O", 0.3298, 0.3478, 0.6866], ["O", 0.5676, 0.9424, 0.8089], ["O", 0.0204, 0.3438, 0.7468], ["O", 0.3312, 0.4422, 0.8771], ["Hf", 0.5023, 0.0178, 0.7778], ["O", 0.8276, 0.6864, 0.6356], ["O", 0.8411, 0.9858, 0.9105], ["O", 0.3376, 0.1788, 0.6375], ["Hf", 0.6946, 0.1744, 0.7094], ["Nb", 0.6636, 0.5318, 0.9332], ["O", 0.5644, 0.6444, 0.8156], ["Hf", 0.6919, 0.9899, 0.9339], ["O", 0.7894, 0.6735, 0.8625], ["O", 0.0058, 0.0024, 0.9645], ["Hf", 0.5301, 0.2336, 0.8446], ["O", 0.4252, 0.8492, 0.7006], ["O", 0.1759, 0.491, 0.6902], ["Nb", 0.4566, 0.7153, 0.7304], ["Hf", 0.9027, 0.6219, 0.837], ["O", 0.325, 0.0034, 0.9162], ["Hf", 0.641, 0.6074, 0.7823], ["O", 0.4474, 0.0134, 0.8592], ["Hf", 0.8843, 0.8969, 0.8774], ["Nb", 0.3172, 0.4841, 0.6653], ["O", 0.5019, 0.4032, 0.7699], ["Hf", 0.004, 0.5417, 0.6819], ["O", 0.2177, 0.2299, 0.748], ["O", 0.6401, 0.3251, 0.6395], ["Hf", 0.1474, 0.0261, 0.9347], ["O", 0.4926, 0.4982, 0.9626], ["Nb", 0.8974, 0.3132, 0.8601], ["Hf", 0.3176, 0.7862, 0.9315], ["O", 0.8504, 0.3614, 0.6988], ["Hf", 0.305, 0.9415, 0.7156], ["O", 0.757, 0.3695, 0.8455], ["O", 0.3198, 0.1439, 0.8625], ["Hf", 0.2144, 0.5617, 0.8736], ["O", 0.5029, 0.5088, 0.6393], ["O", 0.8892, 0.642, 0.684], ["Hf", 0.8902, 0.0517, 0.6677], ["Hf", 0.0429, 0.8525, 0.6713], ["O", 0.3353, 0.0478, 0.7562], ["O", 0.8276, 0.1767, 0.9629], ["Hf", 0.7026, 0.6482, 0.6711], ["O", 0.0552, 0.8964, 0.8997], ["O", 0.0256, 0.5387, 0.8523], ["O", 0.2629, 0.5632, 0.9167], ["O", 0.4946, 0.9905, 0.6374], ["O", 0.3416, 0.6869, 0.9658], ["O", 0.5004, 0.005, 0.9635], ["Hf", 0.2259, 0.9231, 0.872], ["O", 0.1888, 0.36, 0.6365], ["O", 0.6834, 0.8314, 0.8621], ["O", 0.403, 0.6953, 0.8546], ["O", 0.2172, 0.7448, 0.8906], ["O", 0.0086, 0.9991, 0.6387], ["O", 0.0041, 0.5073, 0.6395], ["O", 0.8534, 0.8587, 0.6849], ["Hf", 0.2079, 0.2433, 0.8544], ["O", 0.7997, 0.6523, 0.9634], ["O", 0.9607, 0.3544, 0.8991], ["O", 0.0848, 0.3467, 0.8481], ["O", 0.1785, 0.8424, 0.9611], ["Hf", 0.3183, 0.4086, 0.9282], ["O", 0.8186, 0.6192, 0.7973], ["O", 0.4927, 0.3434, 0.9197], ["O", 0.1984, 0.0158, 0.6939], ["Hf", 0.5611, 0.9146, 0.8511], ["Hf", 0.4972, 0.1673, 0.9357], ["O", 0.7552, 0.1219, 0.8559], ["O", 0.3985, 0.8311, 0.7536], ["O", 0.1924, 0.2068, 0.9124], ["O", 0.1874, 0.3461, 0.9632], ["O", 0.497, 0.1383, 0.6978], ["Nb", 0.1433, 0.3322, 0.7247], ["O", 0.699, 0.0165, 0.6866], ["O", 0.0202, 0.0643, 0.855], ["O", 0.1435, 0.7529, 0.6991], ["Hf", 0.4826, 0.2825, 0.6695], ["O", 0.1508, 0.8302, 0.6379], ["O", 0.5058, 0.6677, 0.6872], ["Nb", 0.3413, 0.2239, 0.7766], ["O", 0.6666, 0.3367, 0.9638], ["O", 0.3553, 0.6728, 0.6387], ["Hf", 0.8553, 0.3583, 0.9354], ["O", 0.5221, 0.4103, 0.8455], ["O", 0.7939, 0.4883, 0.9153], ["Hf", 0.5507, 0.6027, 0.8599], ["O", 0.6758, 0.84, 0.6385], ["O", 0.6725, 0.1751, 0.9178], ["O", 0.2522, 0.2347, 0.8101], ["O", 0.6679, 0.8499, 0.9648], ["O", 0.6115, 0.4621, 0.6909], ["O", 0.0803, 0.8168, 0.841], ["Hf", 0.518, 0.8547, 0.6623], ["O", 0.3234, 0.5318, 0.7382], ["O", 0.9934, 0.4963, 0.9642], ["O", 0.6603, 0.1279, 0.7509]]}, "structure_after_r2scan": {"lattice_angstrom": [[9.228, 5.328, 0.0], [-9.228, 5.328, 0.0], [0.0, 0.0, 45.522]], "sites_fractional": [["Si", 0.0, 0.5006, 0.6036], ["Si", 0.1658, 0.8329, 0.6023], ["Si", 0.0032, 0.9992, 0.602], ["Si", 0.1684, 0.3356, 0.6005], ["Si", 0.3357, 0.6672, 0.6017], ["Si", 0.3338, 0.1683, 0.6022], ["Si", 0.5018, 0.5007, 0.6019], ["Si", 0.6707, 0.8346, 0.6015], ["Si", 0.4994, 0.0008, 0.6018], ["Si", 0.6632, 0.3318, 0.6039], ["Si", 0.834, 0.6692, 0.6007], ["Si", 0.8366, 0.1667, 0.6024], ["C", 0.168, 0.6664, 0.5892], ["C", 0.3329, 0.0004, 0.5886], ["C", 0.1669, 0.1674, 0.5884], ["C", 0.336, 0.5018, 0.5879], ["C", 0.5021, 0.8342, 0.5884], ["C", 0.5005, 0.3346, 0.5883], ["C", 0.666, 0.6669, 0.5878], ["C", 0.8362, 0.9999, 0.5882], ["C", 0.6683, 0.1676, 0.5894], ["C", 0.8326, 0.499, 0.5896], ["C", 0.0017, 0.834, 0.5875], ["C", 0.0008, 0.3353, 0.5886], ["Si", 0.1667, 0.6664, 0.5472], ["Si", 0.3331, 0.0, 0.547], ["Si", 0.1665, 0.1664, 0.5467], ["Si", 0.3341, 0.5005, 0.5465], ["Si", 0.5003, 0.8333, 0.5467], ["Si", 0.5003, 0.3337, 0.5469], ["Si", 0.6661, 0.6664, 0.5465], ["Si", 0.8339, 0.9997, 0.5467], ["Si", 0.667, 0.1671, 0.5473], ["Si", 0.8329, 0.4992, 0.5474], ["Si", 0.0005, 0.8337, 0.5465], ["Si", 0.9998, 0.3338, 0.5469], ["C", 0.1667, 0.5, 0.533], ["C", 0.3333, 0.8333, 0.533], ["C", 0.1667, 1.0, 0.533], ["C", 0.3333, 0.3333, 0.533], ["C", 0.5, 0.6667, 0.533], ["C", 0.5, 0.1667, 0.533], ["C", 0.6667, 0.5, 0.533], ["C", 0.8333, 0.8333, 0.533], ["C", 0.6667, 1.0, 0.533], ["C", 0.8333, 0.3333, 0.533], ["C", 0.0, 0.6667, 0.533], ["C", 0.0, 0.1667, 0.533], ["Si", 0.1667, 0.5, 0.4914], ["Si", 0.3333, 0.8333, 0.4914], ["Si", 0.1667, 1.0, 0.4914], ["Si", 0.3333, 0.3333, 0.4914], ["Si", 0.5, 0.6667, 0.4914], ["Si", 0.5, 0.1667, 0.4914], ["Si", 0.6667, 0.5, 0.4914], ["Si", 0.8333, 0.8333, 0.4914], ["Si", 0.6667, 1.0, 0.4914], ["Si", 0.8333, 0.3333, 0.4914], ["Si", 0.0, 0.6667, 0.4914], ["Si", 0.0, 0.1667, 0.4914], ["C", 0.1667, 0.6667, 0.4775], ["C", 0.3333, 0.0, 0.4775], ["C", 0.1667, 0.1667, 0.4775], ["C", 0.3333, 0.5, 0.4775], ["C", 0.5, 0.8333, 0.4775], ["C", 0.5, 0.3333, 0.4775], ["C", 0.6667, 0.6667, 0.4775], ["C", 0.8333, 0.0, 0.4775], ["C", 0.6667, 0.1667, 0.4775], ["C", 0.8333, 0.5, 0.4775], ["C", 0.0, 0.8333, 0.4775], ["C", 0.0, 0.3333, 0.4775], ["Si", 0.1667, 0.6667, 0.4361], ["Si", 0.3333, 0.0, 0.4361], ["Si", 0.1667, 0.1667, 0.4361], ["Si", 0.3333, 0.5, 0.4361], ["Si", 0.5, 0.8333, 0.4361], ["Si", 0.5, 0.3333, 0.4361], ["Si", 0.6667, 0.6667, 0.4361], ["Si", 0.8333, 0.0, 0.4361], ["Si", 0.6667, 0.1667, 0.4361], ["Si", 0.8333, 0.5, 0.4361], ["Si", 0.0, 0.8333, 0.4361], ["Si", 0.0, 0.3333, 0.4361], ["C", 1.0, 0.5, 0.4224], ["C", 0.1667, 0.8333, 0.4224], ["C", 0.0, 0.0, 0.4224], ["C", 0.1667, 0.3333, 0.4224], ["C", 0.3333, 0.6667, 0.4224], ["C", 0.3333, 0.1667, 0.4224], ["C", 0.5, 0.5, 0.4224], ["C", 0.6667, 0.8333, 0.4224], ["C", 0.5, 1.0, 0.4224], ["C", 0.6667, 0.3333, 0.4224], ["C", 0.8333, 0.6667, 0.4224], ["C", 0.8333, 0.1667, 0.4224], ["Si", 1.0, 0.5, 0.3808], ["Si", 0.1667, 0.8333, 0.3808], ["Si", 0.0, 0.0, 0.3808], ["Si", 0.1667, 0.3333, 0.3808], ["Si", 0.3333, 0.6667, 0.3808], ["Si", 0.3333, 0.1667, 0.3808], ["Si", 0.5, 0.5, 0.3808], ["Si", 0.6667, 0.8333, 0.3808], ["Si", 0.5, 1.0, 0.3808], ["Si", 0.6667, 0.3333, 0.3808], ["Si", 0.8333, 0.6667, 0.3808], ["Si", 0.8333, 0.1667, 0.3808], ["C", 0.1667, 0.6667, 0.3669], ["C", 0.3333, 0.0, 0.3669], ["C", 0.1667, 0.1667, 0.3669], ["C", 0.3333, 0.5, 0.3669], ["C", 0.5, 0.8333, 0.3669], ["C", 0.5, 0.3333, 0.3669], ["C", 0.6667, 0.6667, 0.3669], ["C", 0.8333, 0.0, 0.3669], ["C", 0.6667, 0.1667, 0.3669], ["C", 0.8333, 0.5, 0.3669], ["C", 0.0, 0.8333, 0.3669], ["C", 0.0, 0.3333, 0.3669], ["H", 0.1667, 0.6667, 0.3434], ["H", 0.3333, 0.0, 0.3434], ["H", 0.1667, 0.1667, 0.3434], ["H", 0.3333, 0.5, 0.3434], ["H", 0.5, 0.8333, 0.3434], ["H", 0.5, 0.3333, 0.3434], ["H", 0.6667, 0.6667, 0.3434], ["H", 0.8333, 0.0, 0.3434], ["H", 0.6667, 0.1667, 0.3434], ["H", 0.8333, 0.5, 0.3434], ["H", 0.0, 0.8333, 0.3434], ["H", 0.0, 0.3333, 0.3434], ["Si", 0.9998, 0.4991, 0.9999], ["Si", 0.1654, 0.8305, 0.9981], ["Si", 0.9983, 0.998, 0.0003], ["Si", 0.1686, 0.3332, 0.999], ["Si", 0.3334, 0.6677, 0.001], ["Si", 0.33, 0.1624, 0.0006], ["Si", 0.4963, 0.4991, 0.9995], ["Si", 0.6649, 0.8336, 0.0005], ["Si", 0.4983, 0.9974, 0.0005], ["Si", 0.6657, 0.3322, 0.0008], ["Si", 0.8273, 0.6636, 0.9995], ["Si", 0.8333, 0.1662, 0.9997], ["C", 0.1647, 0.6659, 0.0135], ["C", 0.3312, 0.9969, 0.0136], ["C", 0.1657, 0.1656, 0.0137], ["C", 0.3325, 0.4997, 0.0137], ["C", 0.4997, 0.8338, 0.0146], ["C", 0.498, 0.332, 0.0131], ["C", 0.6631, 0.6652, 0.0135], ["C", 0.8332, 0.0004, 0.0137], ["C", 0.666, 0.1657, 0.0136], ["C", 0.832, 0.4992, 0.0135], ["C", 0.9976, 0.8296, 0.0126], ["C", 0.0006, 0.3321, 0.013], ["Si", 0.166, 0.6668, 0.055], ["Si", 0.3326, 0.9989, 0.0551], ["Si", 0.1665, 0.1666, 0.0551], ["Si", 0.3333, 0.4998, 0.0551], ["Si", 0.5, 0.8336, 0.0556], ["Si", 0.4995, 0.3331, 0.0551], ["Si", 0.6657, 0.6663, 0.0551], ["Si", 0.8335, 0.0004, 0.0552], ["Si", 0.6666, 0.1663, 0.0553], ["Si", 0.8332, 0.5, 0.0551], ["Si", 0.9996, 0.8321, 0.0547], ["Si", 0.0003, 0.3329, 0.0549], ["C", 0.1667, 0.5, 0.069], ["C", 0.3333, 0.8333, 0.069], ["C", 0.1667, 1.0, 0.069], ["C", 0.3333, 0.3333, 0.069], ["C", 0.5, 0.6667, 0.069], ["C", 0.5, 0.1667, 0.069], ["C", 0.6667, 0.5, 0.069], ["C", 0.8333, 0.8333, 0.069], ["C", 0.6667, 1.0, 0.069], ["C", 0.8333, 0.3333, 0.069], ["C", 0.0, 0.6667, 0.069], ["C", 0.0, 0.1667, 0.069], ["Si", 0.1667, 0.5, 0.1106], ["Si", 0.3333, 0.8333, 0.1106], ["Si", 0.1667, 1.0, 0.1106], ["Si", 0.3333, 0.3333, 0.1106], ["Si", 0.5, 0.6667, 0.1106], ["Si", 0.5, 0.1667, 0.1106], ["Si", 0.6667, 0.5, 0.1106], ["Si", 0.8333, 0.8333, 0.1106], ["Si", 0.6667, 1.0, 0.1106], ["Si", 0.8333, 0.3333, 0.1106], ["Si", 0.0, 0.6667, 0.1106], ["Si", 0.0, 0.1667, 0.1106], ["C", 0.1667, 0.6667, 0.1245], ["C", 0.3333, 0.0, 0.1245], ["C", 0.1667, 0.1667, 0.1245], ["C", 0.3333, 0.5, 0.1245], ["C", 0.5, 0.8333, 0.1245], ["C", 0.5, 0.3333, 0.1245], ["C", 0.6667, 0.6667, 0.1245], ["C", 0.8333, 0.0, 0.1245], ["C", 0.6667, 0.1667, 0.1245], ["C", 0.8333, 0.5, 0.1245], ["C", 0.0, 0.8333, 0.1245], ["C", 0.0, 0.3333, 0.1245], ["Si", 0.1667, 0.6667, 0.1659], ["Si", 0.3333, 0.0, 0.1659], ["Si", 0.1667, 0.1667, 0.1659], ["Si", 0.3333, 0.5, 0.1659], ["Si", 0.5, 0.8333, 0.1659], ["Si", 0.5, 0.3333, 0.1659], ["Si", 0.6667, 0.6667, 0.1659], ["Si", 0.8333, 0.0, 0.1659], ["Si", 0.6667, 0.1667, 0.1659], ["Si", 0.8333, 0.5, 0.1659], ["Si", 0.0, 0.8333, 0.1659], ["Si", 0.0, 0.3333, 0.1659], ["C", 1.0, 0.5, 0.1796], ["C", 0.1667, 0.8333, 0.1796], ["C", 0.0, 0.0, 0.1796], ["C", 0.1667, 0.3333, 0.1796], ["C", 0.3333, 0.6667, 0.1796], ["C", 0.3333, 0.1667, 0.1796], ["C", 0.5, 0.5, 0.1796], ["C", 0.6667, 0.8333, 0.1796], ["C", 0.5, 1.0, 0.1796], ["C", 0.6667, 0.3333, 0.1796], ["C", 0.8333, 0.6667, 0.1796], ["C", 0.8333, 0.1667, 0.1796], ["Si", 1.0, 0.5, 0.2212], ["Si", 0.1667, 0.8333, 0.2212], ["Si", 0.0, 0.0, 0.2212], ["Si", 0.1667, 0.3333, 0.2212], ["Si", 0.3333, 0.6667, 0.2212], ["Si", 0.3333, 0.1667, 0.2212], ["Si", 0.5, 0.5, 0.2212], ["Si", 0.6667, 0.8333, 0.2212], ["Si", 0.5, 1.0, 0.2212], ["Si", 0.6667, 0.3333, 0.2212], ["Si", 0.8333, 0.6667, 0.2212], ["Si", 0.8333, 0.1667, 0.2212], ["C", 0.1667, 0.6667, 0.2351], ["C", 0.3333, 0.0, 0.2351], ["C", 0.1667, 0.1667, 0.2351], ["C", 0.3333, 0.5, 0.2351], ["C", 0.5, 0.8333, 0.2351], ["C", 0.5, 0.3333, 0.2351], ["C", 0.6667, 0.6667, 0.2351], ["C", 0.8333, 0.0, 0.2351], ["C", 0.6667, 0.1667, 0.2351], ["C", 0.8333, 0.5, 0.2351], ["C", 0.0, 0.8333, 0.2351], ["C", 0.0, 0.3333, 0.2351], ["H", 0.1667, 0.6667, 0.2586], ["H", 0.3333, 0.0, 0.2586], ["H", 0.1667, 0.1667, 0.2586], ["H", 0.3333, 0.5, 0.2586], ["H", 0.5, 0.8333, 0.2586], ["H", 0.5, 0.3333, 0.2586], ["H", 0.6667, 0.6667, 0.2586], ["H", 0.8333, 0.0, 0.2586], ["H", 0.6667, 0.1667, 0.2586], ["H", 0.8333, 0.5, 0.2586], ["H", 0.0, 0.8333, 0.2586], ["H", 0.0, 0.3333, 0.2586], ["O", 0.6128, 0.617, 0.9065], ["O", 0.4773, 0.1516, 0.8035], ["O", 0.8514, 0.1598, 0.6377], ["O", 0.3275, 0.1503, 0.9639], ["O", 0.0139, 0.1791, 0.6977], ["O", 0.6126, 0.72, 0.7499], ["O", 0.5065, 0.859, 0.9126], ["O", 0.3291, 0.3414, 0.6864], ["O", 0.562, 0.9204, 0.8078], ["O", 0.0194, 0.3287, 0.7484], ["O", 0.3333, 0.4272, 0.8777], ["Hf", 0.4963, 0.0002, 0.7776], ["O", 0.8303, 0.6857, 0.6358], ["O", 0.8339, 0.9674, 0.9101], ["O", 0.3368, 0.1758, 0.6376], ["Hf", 0.6924, 0.1651, 0.7099], ["Nb", 0.6645, 0.5249, 0.9338], ["O", 0.5554, 0.6139, 0.8154], ["Hf", 0.6908, 0.9816, 0.934], ["O", 0.7887, 0.6537, 0.862], ["O", 0.005, 0.9969, 0.9646], ["Hf", 0.5301, 0.2108, 0.8452], ["O", 0.4231, 0.841, 0.7006], ["O", 0.1737, 0.4823, 0.6903], ["Nb", 0.4533, 0.7043, 0.7303], ["Hf", 0.899, 0.6014, 0.836], ["O", 0.3239, 0.9884, 0.9164], ["Hf", 0.6381, 0.5908, 0.7814], ["O", 0.4402, 0.9869, 0.8587], ["Hf", 0.8801, 0.8758, 0.8779], ["Nb", 0.3157, 0.4782, 0.6653], ["O", 0.502, 0.3846, 0.7704], ["Hf", 0.0004, 0.532, 0.682], ["O", 0.2158, 0.2189, 0.7491], ["O", 0.6407, 0.3227, 0.6397], ["Hf", 0.1432, 0.0069, 0.9355], ["O", 0.4915, 0.4916, 0.9627], ["Nb", 0.898, 0.2998, 0.8598], ["Hf", 0.3149, 0.7741, 0.9312], ["O", 0.8495, 0.3538, 0.7003], ["Hf", 0.3009, 0.9317, 0.7154], ["O", 0.7581, 0.3567, 0.845], ["O", 0.3201, 0.124, 0.8631], ["Hf", 0.2153, 0.5447, 0.8737], ["O", 0.5032, 0.5071, 0.6392], ["O", 0.8863, 0.633, 0.6839], ["Hf", 0.8877, 0.0447, 0.6675], ["Hf", 0.0387, 0.8427, 0.6707], ["O", 0.3284, 0.0318, 0.7567], ["O", 0.8257, 0.1694, 0.9629], ["Hf", 0.6997, 0.6412, 0.6708], ["O", 0.0508, 0.876, 0.9006], ["O", 0.0264, 0.5196, 0.8508], ["O", 0.2619, 0.5477, 0.9168], ["O", 0.4939, 0.9877, 0.6378], ["O", 0.3381, 0.6802, 0.9659], ["O", 0.5001, 0.001, 0.9638], ["Hf", 0.2206, 0.9032, 0.872], ["O", 0.1872, 0.3557, 0.6366], ["O", 0.685, 0.8143, 0.86], ["O", 0.404, 0.6785, 0.855], ["O", 0.2128, 0.7258, 0.8905], ["O", 0.007, 0.9947, 0.6386], ["O", 0.002, 0.5022, 0.6396], ["O", 0.8506, 0.8512, 0.6848], ["Hf", 0.2079, 0.2239, 0.8564], ["O", 0.7997, 0.6475, 0.9636], ["O", 0.954, 0.3413, 0.8991], ["O", 0.0859, 0.3279, 0.8497], ["O", 0.1737, 0.8372, 0.9616], ["Hf", 0.3152, 0.3921, 0.9288], ["O", 0.8158, 0.6045, 0.7965], ["O", 0.4914, 0.336, 0.9204], ["O", 0.1962, 0.006, 0.6936], ["Hf", 0.5609, 0.8963, 0.8498], ["Hf", 0.4935, 0.1572, 0.9358], ["O", 0.748, 0.1089, 0.8558], ["O", 0.3894, 0.8135, 0.7538], ["O", 0.1917, 0.1901, 0.912], ["O", 0.1853, 0.3367, 0.9634], ["O", 0.4961, 0.1311, 0.6981], ["Nb", 0.1409, 0.3195, 0.7254], ["O", 0.6969, 0.0092, 0.6868], ["O", 0.0212, 0.0435, 0.8562], ["O", 0.1398, 0.7425, 0.6993], ["Hf", 0.4816, 0.2748, 0.6694], ["O", 0.1523, 0.8269, 0.6379], ["O", 0.5038, 0.6611, 0.6872], ["Nb", 0.3383, 0.2081, 0.7773], ["O", 0.6645, 0.3295, 0.9637], ["O", 0.3534, 0.6675, 0.6388], ["Hf", 0.8525, 0.3491, 0.9359], ["O", 0.5223, 0.3874, 0.8477], ["O", 0.7931, 0.4801, 0.9156], ["Hf", 0.551, 0.5827, 0.8598], ["O", 0.6753, 0.8375, 0.6386], ["O", 0.6686, 0.1655, 0.9178], ["O", 0.2531, 0.218, 0.8114], ["O", 0.6668, 0.8451, 0.9651], ["O", 0.6094, 0.4555, 0.6908], ["O", 0.0776, 0.7956, 0.841], ["Hf", 0.516, 0.8499, 0.662], ["O", 0.3201, 0.5201, 0.738], ["O", 0.9906, 0.4899, 0.9641], ["O", 0.6547, 0.1106, 0.7509]]}, "definitions": "The barrier for holes is the channel's valence edge less the insulator's, and that for electrons is the insulator's conduction edge less the channel's. By our own rule, the glass's valence edge passes over one filled level for every 20 anions, which in oxides usually puts it 0.2 to 0.7 eV under the highest, and with nitrogen can put it further. Its conduction edge passes over up to as many empty levels that are spread over fewer than ten atoms.", "run_times": ["r²SCAN and HSE06 on the channel's crystal (8 atoms): 8 s on 16 vCPUs (Intel Xeon).", "melt, quench and vibrations of the glass with PET-MAD, 6 runs (93 atoms): 2,270 to 2,633 s each on 4 vCPUs (AMD EPYC).", "r²SCAN relaxation of the glass in the DFT code, 6 runs (93 atoms): 191 to 855 s each on 16 vCPUs (AMD EPYC, Intel Xeon).", "levels of the glass in the DFT code, once with HSE06 and twice with dielectric-dependent PBE0, 6 runs (93 atoms): 351 to 581 s each on 16 vCPUs (AMD EPYC).", "melt and quench of the insulator on the channel with PET-MAD, 10 runs (273 atoms): 1,448 to 2,198 s each on 16 vCPUs (AMD EPYC).", "r²SCAN relaxation of the stack in the DFT code, 10 runs (369 atoms): 221 to 509 s each on 16 vCPUs (AMD EPYC, Intel Xeon)."]}